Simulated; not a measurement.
{"formula": "Ba(ClO4)2", "space_group": "Fddd", "property": "Bader charges", "method": {"name": "r²SCAN, with Bader's analysis of the density", "program": "our DFT code", "known_error": "In our tests on over 100 crystals, our DFT code's and VASP's mean charges of an element differed by 0.01 e in the median, and by about 0.3 e at most, in perchlorates, where our DFT code's match a calculation with all the electrons."}, "notes": ["A Bader charge is not an oxidation state: in a salt it's usually smaller, and in an alloy it also counts how the atoms share the space.", "Our own script averages the atoms' charges, and gives any maximum of the density on a bond between two like atoms of a non-metal or metalloid to those atoms.", "The remaining notes are on the crystal's structure and ground state.", "The gap in r²SCAN is typically 20 to 30% too narrow, by our tests."], "values": {"mean_charges_e": {"Ba": 1.78, "Cl": 3.4, "O": -1.07}, "mean_basin_volumes_Å3": {"Ba": 23.7, "Cl": 5.2, "O": 14.8}}, "structure": {"origin_choice": 2, "cell": {"a": 7.28, "b": 11.703, "c": 14.398}, "sites": [["Ba", "8a", 0.125, 0.125, 0.125], ["Cl", "16f", 0.125, 0.4283, 0.125], ["O", "32h", 0.0318, 0.2478, 0.8557], ["O", "32h", 0.0877, 0.3534, 0.2042]], "relaxed_in": "r²SCAN", "starting_structure": "a measured one from the Crystallography Open Database"}, "ground_state": {"method": "r²SCAN", "program": "our DFT code", "energy_above_hull_meV_per_atom": 81, "magnetic_order": "none"}, "run_times": {"this_property": ["Our DFT code, r²SCAN single point with Bader charges (22 atoms, 135 k-points): 29 s on 4 vCPUs (AMD EPYC)."]}}